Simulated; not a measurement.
{"formula": "Ni3Sb2Te2", "space_group": "C2/m", "property": "Mössbauer parameters", "of": {"nucleus": "121Sb"}, "method": {"name": "r²SCAN", "program": "dft", "known_error": "In our tests its isomer shifts missed 16 measured ones by 0.5 mm/s on average, and its quadrupole couplings missed 83 measured ones of various elements, three of them Sb's, by 10% in the median."}, "notes": ["The parameters are for atoms at rest. Velocities are for the γ ray of 37.13 keV. The coupling is eQVzz, for the ground level's tabulated quadrupole moment Q of −543 mb (Stone, IAEA, INDC(NDS)-0833, 2021).", "The isomer shift is against InSb, from the density at the nucleus by a straight line that is fitted to the measured shifts of 16 sites. In our tests that line put InSb itself at +0.47 mm/s, and not at zero. How well it ranks similar crystals hasn't been tested.", "Spin–orbit coupling is left out, which can move the gradients at and beside Sb and Te. In our tests it moved some heavy elements' by next to nothing, and Bi's in Bi₂Se₃ by over half."], "values": {"sites": {"Sb": {"isomer_shift_mm_per_s": -0.73, "quadrupole_coupling_mm_per_s": -5.63, "Vzz_1e21_V_per_m2": 12.8, "asymmetry": 0.15, "Vzz_axis": "at 74° to its shortest bond (to Ni)"}}}, "structure": {"cell": {"a": 12.256, "b": 3.952, "c": 6.72, "beta": 122.25}, "sites": [["Ni", "2a", 0, 0, 0], ["Ni", "4i", 0.2565, 0, 0.2686], ["Sb", "4i", 0.3646, 0, 0.025], ["Te", "4i", 0.1218, 0, 0.4633]], "relaxed_in": "r²SCAN", "starting_structure": "a calculated one from the Alexandria database"}, "ground_state": {"method": "r²SCAN", "program": "dft", "energy_above_hull_meV_per_atom": 61, "magnetic_order": "none"}, "notes_on_the_results": {"notes": ["By Löwdin's projections, Sb's valence shell holds 1.77 s and 3.42 p electrons, of which the p orbital along the axis of Vzz holds 1.06 electrons, and the two across it 1.18 each on average. These counts move charge from anions to cations, so they compare only between sites with like neighbours, and to about 0.03 electron. In our tests an imbalance of under 0.2 electron followed the gradient poorly. In a few test crystals an s electron was worth about −19 mm/s of shift, and a p electron +1."]}, "run_times": {"this_property": ["r²SCAN single point with electric field gradients, 2 runs (7 atoms): 34 s (3,072 k-points) and 35 s (1,458 k-points) on 16 vCPUs (Intel Xeon).", "r²SCAN single point (7 atoms, 675 k-points): 18 s on 16 vCPUs (Intel Xeon).", "Together these used 23 vCPU-minutes."]}}